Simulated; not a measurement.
{"material": "amorphous SiO₂/largely crystalline HfO₂ with an oxide layer of 75% Li and 25% W", "family": "dipole layers between amorphous silica and largely crystalline hafnia", "design": {"dopant": "Li", "codopant": "W", "share": 25}, "added_cations_1e14_per_cm2": {"Li": 5.44, "W": 1.81}, "method": "Learned potentials made this structure. NEP89 quenched the two films, and PET-MAD relaxed them, and then, with every mass set to 25 u, melted the middle of the stack at 5000 K, held it at 3200 K for 4.5 ps, cooled it to 1400 K in 9 ps and then to 100 K, and relaxed it. r²SCAN at 500 eV (PAW, Γ point, dipole correction) then relaxed it for up to 12 steps, towards 0.12 eV/Å. Atoms tagged 0 stayed where the potentials put them, and those tagged 2 moved as one body. The undoped stacks' and crystalline oxides' values were calculated beforehand in the DFT code, with the same PAW files. A threshold shift is the vacuum step of a blank, which is the same stack with a layer of HfO₂, less this stack's.", "check_against_measurements": "This method missed its check: for six elements, differences between mean shifts were 0.32 V off, where 0.25 was allowed and predicting no change gives 0.44. That supports a large change's direction, and not its size. The other quantities are unchecked. No measured shift was compared for Li. No measured shift was compared for W.", "limits": "There is no silicon channel, gate metal or fixed charge, and the layer was put at the interface by hand. The potentials have no explicit long-range electrostatics. PET-MAD's energies favour large dipoles more than r²SCAN's do, so it probably exaggerates differences between layers. The slab's free faces can set its gap. The melt's height is fixed by an assumed volume for each oxide, which the added thickness mostly repeats.", "note": "This is one small glass. Its step scatters from glass to glass by 0.6 to 1.2 V, depending on the layer, so only the mean of many is a prediction. A state's shares are as the DFT code divides it among the atoms, and another division would give other shares.", "zero_of_the_shifts": "The blank only adds HfO₂ to HfO₂, which should shift nothing, yet its vacuum step lies 0.26 ± 0.05 V from that of the stack with no layer, for an unknown cause. So the zero of these shifts is unsure by about that much, and those from the blank were mostly more negative than the measured ones.", "threshold_shift_of_all_cells_V": {"mean": -0.741, "standard_error": 0.079, "cells": 127, "mean_from_the_stack_with_no_layer": -0.474}, "r2SCAN": {"vacuum_step_hafnia_less_silica_eV": -0.498, "slab_gap_eV": 3.518, "highest_filled_state_shares": {"Si": 0.0, "O": 0.95, "Hf": 0.05, "Li": 0.0, "W": 0.0}, "lowest_empty_state_shares": {"Si": 0.0, "O": 0.42, "Hf": 0.08, "Li": 0.01, "W": 0.5}, "threshold_shift_V": -1.03, "largest_force_left_eV_per_angstrom": 0.118, "dopants": {"Li": {"effective_coordination_number": 2.75, "oxygen_bond_angstrom": 1.925, "share_of_its_oxygens_on_Si": 0.64, "share_of_its_oxygens_on_Hf": 0.29}, "W": {"effective_coordination_number": 3.93, "oxygen_bond_angstrom": 1.775, "share_of_its_oxygens_on_Si": 0.0, "share_of_its_oxygens_on_Hf": 0.62}}, "Si_O_Si_bridges": 42, "oxygens_on_one_Si": 12, "O_O_bonds": 0}, "structure_from_the_learned_potentials": {"cell_angstrom": [10.5, 10.5, 28.0], "elements": "Si O O O O O O O O O Si O Si O O Si Si Si O O O O Si O O O O O Si O O Si O O O Si Si O O O O O O O O Si O Si O O Si Si Si O Si Si Si Si O O Si O O Si O O O Si O O Si O O O Hf Hf Hf O O Hf Hf O O O O Hf O O O Hf O O Hf O O O Hf O O Hf Hf Hf O Hf O O O O Hf O Hf O O O Hf Hf O O O O Hf O Hf O Hf O O O O Hf O O O O O O O Hf O O O O Hf Hf O Li Li O O Li W O O O W Li O O Li Li O", "tags": "10111111100010110000100100100100111111000100100010111111100011001100011121121111111122221112121212122121122122222111212221212212122211211121122211111111111111111", "positions_angstrom": [[6.743, 3.763, 11.254], [1.604, 3.578, 8.58], [9.116, 1.396, 9.761], [0.221, 3.123, 10.873], [6.645, 4.865, 12.439], [7.982, 9.609, 9.688], [6.706, 0.387, 11.568], [6.372, 4.537, 9.84], [5.428, 8.976, 10.475], [5.848, 6.997, 8.943], [1.526, 3.075, 7.047], [8.261, 9.441, 5.316], [9.48, 2.104, 11.161], [1.726, 1.472, 6.982], [9.781, 6.726, 11.85], [2.93, 6.494, 14.33], [8.939, 3.014, 5.962], [4.393, 4.19, 6.989], [9.164, 0.213, 7.439], [5.529, 4.785, 5.931], [4.152, 0.692, 10.551], [5.599, 0.946, 6.145], [9.341, 0.075, 5.822], [4.359, 6.034, 15.083], [7.541, 5.536, 7.501], [2.897, 3.779, 6.384], [5.949, 6.175, 19.08], [0.413, 10.182, 5.56], [8.28, 0.438, 8.76], [3.1, 6.586, 12.676], [4.138, 5.215, 8.222], [7.196, 8.347, 5.948], [0.202, 5.501, 9.685], [7.491, 8.335, 12.01], [1.188, 0.175, 10.246], [0.508, 1.208, 13.777], [1.392, 9.344, 9.453], [5.567, 2.676, 11.415], [1.435, 9.415, 7.8], [3.192, 10.084, 5.912], [8.231, 4.339, 5.259], [9.915, 1.226, 12.504], [5.116, 2.912, 7.685], [6.744, 0.899, 8.475], [8.453, 6.787, 9.643], [7.1, 5.345, 5.941], [7.702, 2.66, 6.986], [7.386, 6.855, 8.444], [2.968, 8.817, 9.892], [7.171, 6.848, 5.261], [1.051, 4.175, 9.963], [5.187, 5.584, 9.408], [5.272, 1.122, 11.703], [8.205, 3.101, 11.398], [4.259, 9.798, 9.692], [9.978, 6.857, 10.269], [6.984, 9.385, 10.97], [1.708, 10.411, 6.543], [7.702, 8.119, 7.478], [9.097, 1.572, 5.171], [1.974, 9.339, 15.399], [4.032, 4.224, 12.996], [4.488, 10.1, 8.141], [6.295, 1.896, 7.283], [0.365, 8.114, 9.792], [1.821, 2.071, 13.314], [5.653, 8.899, 5.966], [4.717, 10.113, 6.532], [10.487, 3.394, 6.473], [2.216, 4.541, 11.05], [3.424, 5.188, 11.883], [4.379, 5.894, 10.763], [4.416, 6.129, 22.829], [6.252, 7.803, 16.98], [1.852, 3.357, 14.994], [5.854, 9.632, 21.302], [1.968, 0.842, 18.757], [9.697, 4.519, 13.854], [3.156, 2.532, 18.766], [10.034, 2.327, 17.209], [1.981, 8.159, 18.573], [0.697, 2.634, 19.15], [1.888, 5.28, 14.534], [6.091, 4.407, 16.951], [1.974, 6.131, 22.778], [0.604, 2.631, 21.297], [9.666, 9.631, 22.829], [4.74, 0.882, 21.011], [8.519, 6.042, 18.568], [4.827, 1.098, 15.041], [8.691, 2.708, 18.63], [9.989, 7.881, 21.014], [4.905, 9.47, 17.476], [4.741, 7.88, 21.016], [1.135, 6.216, 18.909], [9.99, 4.382, 21.013], [7.373, 7.699, 18.742], [1.974, 2.632, 22.77], [1.325, 8.731, 16.756], [8.52, 4.38, 22.406], [5.857, 2.631, 21.307], [7.533, 4.222, 18.659], [9.666, 6.13, 22.829], [5.017, 6.176, 17.195], [0.795, 9.641, 19.246], [4.74, 4.38, 21.015], [2.016, 0.879, 20.815], [8.764, 3.991, 16.509], [0.605, 6.132, 21.303], [1.974, 9.635, 22.776], [3.268, 4.379, 22.403], [7.225, 2.634, 22.785], [7.268, 4.376, 20.822], [0.071, 2.201, 15.011], [1.904, 4.269, 18.666], [5.671, 4.481, 14.198], [7.268, 0.886, 20.822], [1.026, 3.822, 16.846], [7.267, 7.881, 20.821], [4.415, 9.63, 22.826], [3.268, 0.879, 22.401], [3.602, 4.816, 17.76], [5.854, 6.13, 21.305], [3.62, 2.717, 15.652], [3.269, 7.879, 22.404], [7.225, 9.634, 22.776], [3.312, 9.849, 18.659], [2.018, 4.382, 20.817], [8.626, 8.815, 17.516], [8.519, 7.88, 22.405], [9.668, 2.63, 22.826], [9.989, 0.88, 21.011], [6.076, 2.647, 14.621], [3.727, 7.661, 17.6], [4.415, 2.628, 22.829], [6.067, 9.372, 19.07], [0.998, 10.231, 14.355], [4.736, 2.943, 17.661], [7.225, 6.132, 22.778], [8.819, 9.104, 14.65], [5.072, 1.046, 17.157], [2.017, 7.88, 20.82], [0.605, 9.631, 21.301], [8.52, 0.88, 22.406], [3.407, 10.115, 15.674], [3.935, 7.766, 11.295], [7.754, 6.529, 11.932], [7.214, 5.765, 14.795], [0.963, 0.966, 17.122], [9.167, 8.364, 12.87], [8.892, 5.239, 15.23], [8.686, 0.85, 16.359], [5.968, 2.949, 19.173], [4.579, 0.763, 13.098], [8.053, 9.737, 16.058], [10.495, 5.117, 12.38], [9.839, 6.562, 15.842], [2.43, 7.976, 14.608], [2.21, 1.198, 11.357], [10.095, 6.489, 17.709], [6.27, 10.042, 15.622]]}, "structure_after_r2SCAN": {"cell_angstrom": [10.5, 10.5, 28.0], "elements": "Si O O O O O O O O O Si O Si O O Si Si Si O O O O Si O O O O O Si O O Si O O O Si Si O O O O O O O O Si O Si O O Si Si Si O Si Si Si Si O O Si O O Si O O O Si O O Si O O O Hf Hf Hf O O Hf Hf O O O O Hf O O O Hf O O Hf O O O Hf O O Hf Hf Hf O Hf O O O O Hf O Hf O O O Hf Hf O O O O Hf O Hf O Hf O O O O Hf O O O O O O O Hf O O O O Hf Hf O Li Li O O Li W O O O W Li O O Li Li O", "tags": "10111111100010110000100100100100111111000100100010111111100011001100011121121111111122221112121212122121122122222111212221212212122211211121122211111111111111111", "positions_angstrom": [[6.558, 3.862, 11.371], [1.604, 3.578, 8.58], [9.033, 1.55, 9.634], [0.087, 3.226, 10.784], [6.452, 4.925, 12.578], [7.971, 9.69, 9.782], [6.529, 0.443, 11.639], [6.226, 4.608, 9.942], [5.372, 9.026, 10.464], [5.848, 6.997, 8.943], [1.526, 3.075, 7.047], [8.261, 9.441, 5.316], [9.3, 2.281, 11.032], [1.726, 1.472, 6.982], [9.783, 6.977, 11.82], [2.41, 6.777, 14.11], [8.939, 3.014, 5.962], [4.393, 4.19, 6.989], [9.164, 0.213, 7.439], [5.529, 4.785, 5.931], [4.097, 0.777, 10.453], [5.599, 0.946, 6.145], [9.341, 0.075, 5.822], [3.779, 6.42, 14.944], [7.541, 5.536, 7.501], [2.897, 3.779, 6.384], [5.163, 6.64, 18.903], [0.413, 10.182, 5.56], [8.28, 0.438, 8.76], [2.739, 6.841, 12.485], [4.138, 5.215, 8.222], [7.196, 8.347, 5.948], [0.154, 5.601, 9.597], [7.391, 8.406, 12.043], [1.115, 0.233, 10.22], [0.02, 1.425, 13.688], [1.353, 9.4, 9.444], [5.401, 2.758, 11.503], [1.435, 9.415, 7.8], [3.192, 10.084, 5.912], [8.231, 4.339, 5.259], [9.624, 1.331, 12.319], [5.116, 2.912, 7.685], [6.744, 0.899, 8.475], [8.408, 6.824, 9.67], [7.1, 5.345, 5.941], [7.702, 2.66, 6.986], [7.386, 6.855, 8.444], [2.916, 8.887, 9.902], [7.171, 6.848, 5.261], [0.957, 4.253, 9.904], [5.107, 5.656, 9.435], [5.099, 1.199, 11.697], [8.036, 3.242, 11.332], [4.212, 9.852, 9.679], [9.951, 6.947, 10.238], [6.895, 9.467, 11.011], [1.708, 10.411, 6.543], [7.702, 8.119, 7.478], [9.097, 1.572, 5.171], [1.33, 9.56, 15.244], [3.802, 4.533, 12.965], [4.488, 10.1, 8.141], [6.295, 1.896, 7.283], [0.308, 8.187, 9.697], [1.448, 2.193, 13.414], [5.653, 8.899, 5.966], [4.717, 10.113, 6.532], [10.487, 3.394, 6.473], [2.132, 4.613, 10.961], [3.216, 5.416, 11.792], [4.238, 6.093, 10.723], [3.583, 6.652, 22.639], [5.457, 8.264, 16.821], [1.123, 3.672, 14.916], [5.021, 10.155, 21.113], [1.248, 1.337, 18.579], [9.205, 4.996, 13.787], [2.382, 3.061, 18.632], [9.268, 2.804, 17.098], [1.224, 8.65, 18.447], [-0.09, 3.136, 18.949], [1.376, 5.523, 14.182], [5.332, 4.868, 16.688], [1.141, 6.654, 22.588], [-0.229, 3.154, 21.107], [8.833, 10.154, 22.639], [3.907, 1.405, 20.821], [7.73, 6.542, 18.365], [4.054, 1.508, 14.885], [7.925, 3.215, 18.516], [9.156, 8.404, 20.825], [4.13, 9.918, 17.312], [3.908, 8.403, 20.826], [0.323, 6.724, 18.755], [9.157, 4.905, 20.823], [6.56, 8.181, 18.572], [1.141, 3.154, 22.581], [0.597, 9.1, 16.596], [7.687, 4.902, 22.216], [5.024, 3.154, 21.118], [6.763, 4.718, 18.487], [8.833, 6.653, 22.639], [4.229, 6.644, 17.036], [0.013, 10.169, 19.034], [3.907, 4.903, 20.825], [1.182, 1.402, 20.626], [8.053, 4.423, 16.358], [-0.228, 6.655, 21.113], [1.141, 10.158, 22.586], [2.435, 4.901, 22.213], [6.392, 3.156, 22.595], [6.435, 4.899, 20.632], [-0.613, 2.51, 14.742], [1.104, 4.79, 18.483], [5.274, 4.789, 14.292], [6.434, 1.409, 20.632], [0.241, 4.326, 16.641], [6.434, 8.404, 20.631], [3.582, 10.153, 22.637], [2.435, 1.402, 22.211], [2.806, 5.293, 17.567], [5.021, 6.652, 21.115], [2.928, 3.178, 15.526], [2.436, 8.402, 22.214], [6.392, 10.157, 22.586], [2.546, 10.311, 18.517], [1.185, 4.905, 20.627], [7.889, 9.208, 17.343], [7.686, 8.403, 22.215], [8.835, 3.152, 22.636], [9.156, 1.403, 20.821], [5.46, 2.906, 14.664], [2.952, 8.107, 17.478], [3.582, 3.151, 22.64], [5.298, 9.87, 18.897], [0.352, 10.409, 14.215], [3.941, 3.404, 17.486], [6.392, 6.655, 22.588], [8.145, 9.688, 14.516], [4.194, 1.482, 17.006], [1.184, 8.403, 20.631], [-0.228, 10.154, 21.111], [7.687, 1.403, 22.216], [2.74, 10.364, 15.498], [3.88, 7.914, 11.282], [7.768, 6.61, 11.953], [6.722, 6.289, 14.714], [0.34, 1.559, 16.893], [9.016, 8.741, 12.911], [8.373, 5.719, 15.15], [7.967, 1.331, 16.331], [5.187, 3.47, 18.976], [4.21, 0.89, 12.99], [7.344, 10.232, 15.939], [10.559, 5.75, 12.823], [9.329, 7.046, 15.742], [1.734, 8.183, 14.432], [2.047, 1.237, 11.416], [9.267, 7.281, 17.588], [5.56, 10.523, 15.553]]}, "run_times": ["melt and quench of 2 cells with the learned potential PET-MAD, 64 runs (161 atoms): 2,930 to 5,419 s each on 4 vCPUs (AMD EPYC, Intel Xeon).", "r²SCAN relaxation, 127 runs (161 atoms): 95 to 744 s each on 16 vCPUs (AMD EPYC, Intel Xeon).", "HSE06 single point, 4 runs (161 atoms): 447 to 603 s each on 16 vCPUs (AMD EPYC, Intel Xeon)."]}